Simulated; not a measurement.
{"formula": "SrAg2Au3", "space_group": "P6/mmm", "property": "Bader charges", "method": {"name": "r²SCAN, with Bader's analysis of the density", "program": "our DFT code", "known_error": "In our tests on over 100 crystals, our DFT code's and VASP's mean charges of an element differed by 0.01 e in the median, and by about 0.3 e at most, in perchlorates, where our DFT code's match a calculation with all the electrons."}, "notes": ["A Bader charge is not an oxidation state: in a salt it's usually smaller, and in an alloy it also counts how the atoms share the space.", "Our own script averages the atoms' charges, and gives any maximum of the density on a bond between two like atoms of a non-metal or metalloid to those atoms.", "Electrons between the atoms, as in an electride, count as an atom's unless the density has a maximum there.", "The values leave out spin–orbit coupling."], "values": {"mean_charges_e": {"Sr": 1.49, "Ag": -0.07, "Au": -0.45}, "mean_basin_volumes_Å3": {"Sr": 19.5, "Ag": 19.1, "Au": 23.4}}, "structure": {"cell": {"a": 5.657, "c": 4.613}, "sites": [["Sr", "1a", 0, 0, 0], ["Ag", "2c", "1/3", "2/3", 0], ["Au", "3g", 0.5, 0, 0.5]], "relaxed_in": "r²SCAN", "starting_structure": "a calculated one from the Open Quantum Materials Database"}, "ground_state": {"method": "r²SCAN", "program": "our DFT code", "energy_above_hull_meV_per_atom": 44, "magnetic_order": "none"}, "run_times": {"this_property": ["Our DFT code, r²SCAN single point with Bader charges (6 atoms, 891 k-points): 14 s on 4 vCPUs (AMD EPYC)."]}}